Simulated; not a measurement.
{"title": "SiCl₂(g) → SiCl₂*, at two bonded surface atoms (bare Ge and bare Ge) on otherwise H-covered Ge(110)", "sort": "addition to dangling bonds", "process": "epitaxy on Ge from the vapour, or its doping, pretreatment or contamination", "equation": "SiCl₂(g) → SiCl₂*", "surface": "H-covered Ge(110): unreconstructed. Each dangling bond bears H, except at the reacting site. The site is two bonded surface atoms (Ge and Ge), which are bare. What it costs to uncover a site isn't counted. In the equation, * marks a group on the surface.", "molecules": ["dichlorosilylene"], "series": [{"series": "addition to dangling bonds, as the crystal changes (reaction: SiCl₂(g) → SiCl₂*; face: (110); cover of the other sites: H; site: two bonded surface atoms)", "what_changes": "the crystal", "here": "Ge, at two bonded surface atoms (bare Ge and bare Ge)"}, {"series": "addition to dangling bonds, as the face changes (reaction: SiCl₂(g) → SiCl₂*; crystal: Ge; cover of the other sites: H)", "what_changes": "the face", "here": "(110), at two bonded surface atoms (bare Ge and bare Ge)"}, {"series": "addition to dangling bonds, as the reaction changes (crystal: Ge; face: (110); cover of the other sites: H; at two bonded surface atoms (bare Ge and bare Ge))", "what_changes": "the reaction", "here": "SiCl₂(g) → SiCl₂*"}], "method": {"slab": "The slab has 5 atomic layers, and was built at the bulk's r²SCAN+rVV10 lattice constants. Its lowest layer is held, as is the underside's ending of H. The top's reconstruction and cover were chosen, and weren't tested against others. For this record DFT relaxed all but the 24 held atoms of the slab's 82 (Ge₆₀H₂₂), in a periodic cell of 12.00 by 11.31 Å at 90° (1.36 nm²) that is 27.5 Å high.", "dft": "Plane-wave PAW DFT in our DFT code, with a cutoff of 510 eV (around which the plane waves fade out), a 2×2 mesh of k-points shifted from Γ by 0.5 and 0.5 of a step, Gaussian smearing of 0.02 eV and a dipole correction. Each gas is one molecule in a box, at the same cutoff. Structures were converged on r²SCAN+rVV10's own forces, to 0.03 eV/Å unless a doubt says otherwise, by our optimiser, in which a learned potential only chooses the next point. Each energy is then a single point with a search for lower electronic states, magnetic ones included. The values in HSE06-D3(BJ), rev-vdW-DF2 and RPBE are such single points on r²SCAN+rVV10's structures, and not those methods' own minima or saddles. RPBE has no dispersion term, so can put a state that dispersion binds, as it does a large adsorbed molecule, far too high.", "search": "Paths were searched with the potential PET-MAD (PET-MAD-S 1.6, learned from r²SCAN without spin), with D3(BJ) added. From 1 choice of reacting atoms it relaxed 80 poses with the bonds half made, tried to climb from 1 of them to saddles, and drove the bonds from 10 other starts, and found 5 paths, repeats included. One of the lowest paths was then tried in DFT. A lower path, or another reaction altogether, may exist. Any barrier between the gas and the path's start wasn't searched for in DFT.", "clusters": "A value “on a cluster” is the slab's in HSE06-D3(BJ), plus the named method's less HSE06-D3(BJ)'s on H12Cl2Ge6Si, which is cut from each structure around the reacting atoms, with H on its 10 cut bonds. A gas is its own cluster. Those runs are our DFT code's, all-electron and scalar-relativistic, with the functionals in x2c-TZVPPall with added diffuse functions, and with no counterpoise correction. Whatever the cluster leaves out, such as most of a molecule's binding by dispersion, stays the hybrid's. As a test of the cut, the change from r²SCAN+rVV10 to HSE06-D3(BJ) in the reaction energy differs by 0.06 eV between cluster and slab, or 3% of that value.", "zero_point_terms": "They are harmonic, from the vibrations of 11 atoms at and around the reacting bonds, with all the others held. Each is for r²SCAN+rVV10's own states, and needn't suit a method whose value is between others."}, "known_errors": ["This sort of step missed our check against measurements. Against the measured activation energy of acetylene's sticking on Si(001), with zero-point terms added and the lowest of our mechanisms, r²SCAN+rVV10 was 0.50 eV too low (311% of its size). On the same structures the error was 0.48 eV (302%) in HSE06-D3(BJ), 0.41 eV (255%) in rev-vdW-DF2, 0.01 eV (6%) in RPBE. An apparent activation energy of sticking is only a rough measure of the saddle's energy from the gas.", "In 94 random steps of this kind, a second search with two to four times the tries found a path more than 0.1 eV lower, or one with no barrier, in 6, where barriers averaged 1.0 eV. Six slower ones hadn't ended, and neither search can find a mechanism that wasn't among its routes.", "On our structures, mostly of non-metals, VASP's single points repeated 133 of r²SCAN+rVV10's barriers to 0.008 eV on average (1% of their mean size), and 159 reaction energies to 0.012 eV (1%). A finer k-mesh moved such values by under 0.01 eV on average (under 1%), and by 0.17 eV at most.", "Energies are electronic ones, extrapolated to no smearing, with no zero-point, thermal or entropy terms and no spin–orbit coupling. They hold for this slab and coverage, and the slab's size wasn't varied for this case."], "reacting_bonds": {"site_and_mechanism": "the Si atom bridges the two sites", "bonds_to_form": ["Si83–Ge8", "Si83–Ge4"]}, "outcome": "No barrier was found along this path. DFT followed it downhill to the reacted state. It starts 0.23 eV below the reactants apart, with the gas's nearest atom 3.9 Å from one of the surface's.", "values": [{"quantity": "barrier from the path's start to its end", "definition": "No saddle was found, in r²SCAN+rVV10. The other methods didn't test that.", "eV": {"r²SCAN+rVV10": 0.0}}, {"quantity": "reaction energy", "definition": "The energy of the path's end less that of the reactants apart. It's negative where the step releases energy. The product is the minimum in which this path ends, and may not be the lowest.", "eV": {"r²SCAN+rVV10": -1.85, "HSE06-D3(BJ)": -1.89, "rev-vdW-DF2": -1.24, "RPBE": -0.72, "ωB97M-V on a cluster": -1.53}, "agreement": "The slab's 3 methods with dispersion agree on the sign, and span 0.65 eV, or 35% of r²SCAN+rVV10's value. RPBE, without dispersion, has the same sign as r²SCAN+rVV10.", "zero_point_term_to_add_eV": {"r²SCAN+rVV10": 0.07}}], "states": {"about": "All of these are r²SCAN+rVV10's, unless a key names another method. An atom's number is its place in the cell, and a bonded neighbour is any atom within about 1.3 times the sum of the covalent radii, which at a saddle can be a mere contact. Energies count from the surface before the step, with any arriving gas far away. Stiff vibrations are the harmonic ones above 1300 cm⁻¹, of the atoms around the reacting bonds alone. Bader's charges are left out where their basins were doubtful, and on a slab with covalent bonds between like atoms, where their signs can mislead. Löwdin's are on another scale, and are too positive by the electrons that their orbitals miss, as their mean shows. A slab's gap and edges are those of the whole thin slab at its k-points, surface states and underside included, so they aren't the material's own. Those points omit Γ, so they can overstate even the slab's gap, and serve only to compare states. Where a molecule has no bound empty level, its LUMO is a state of its box. The dipole is the whole cell's, and is positive where its positive end is on top.", "in_order": [{"state": "the surface before the step", "is": "a minimum", "stiff_vibrations_per_cm": [2015, 2043], "bonded_neighbours_Å": {"Ge4": "Ge8 2.43, Ge7 2.43, Ge16 2.43", "Ge8": "Ge4 2.43, Ge5 2.50, Ge20 2.57"}, "loewdin_charges_e": {"Ge4": 0.18, "Ge8": -0.08, "mean of all atoms": 0.03}, "gap_eV": {"r²SCAN+rVV10": 0.98, "HSE06-D3(BJ)": 1.33}, "band_edges_from_the_vacuum_eV": {"r²SCAN+rVV10": {"highest_filled": -5.0, "lowest_empty": -4.02}, "HSE06-D3(BJ)": {"highest_filled": -5.14, "lowest_empty": -3.81}}, "dipole_e_Å": -0.06}, {"state": "the arriving gas", "is": "a molecule of SiCl₂", "bonded_neighbours_Å": {"Si83": "Cl84 2.08, Cl85 2.08"}, "loewdin_charges_e": {"Si83": 0.6, "mean of all atoms": 0.06}, "homo_lumo_gap_eV": {"r²SCAN+rVV10": 3.3, "HSE06-D3(BJ)": 4.12}}, {"state": "the path's start", "is": "no minimum, but the point from which DFT's free relaxation began, as the potential's search placed it", "energy_eV": -0.23, "lengths_Å": {"Si83–Ge8": 3.89, "Si83–Ge4": 4.41}}, {"state": "the path's end", "is": "a minimum", "energy_eV": -1.85, "lengths_Å": {"Si83–Ge8": 2.38, "Si83–Ge4": 2.38}, "stiff_vibrations_per_cm": [2078, 2079], "bonded_neighbours_Å": {"Ge4": "Si83 2.38, Ge7 2.44, Ge16 2.44, Ge8 2.48", "Ge8": "Si83 2.38, Ge5 2.44, Ge20 2.44, Ge4 2.48", "Si83": "Cl84 2.05, Cl85 2.05, Ge4 2.38, Ge8 2.38"}, "loewdin_charges_e": {"Ge4": -0.1, "Ge8": -0.1, "Si83": 0.73, "mean of all atoms": 0.03}, "gap_eV": {"r²SCAN+rVV10": 1.71, "HSE06-D3(BJ)": 2.09}, "dipole_e_Å": -0.19}]}, "structures": {"about": "Positions in Å of the reacting groups and the atoms that hold them, with the vacuum along +z. The slab is periodic in its plane, so two bonded atoms may be printed a cell apart. The minima and saddles are r²SCAN+rVV10's.", "the path's start": "Ge4 2.21 4.61 14.86; Ge5 5.95 4.31 15.22; Ge7 0.04 5.65 15.16; Ge8 4.08 5.91 15.70; Ge16 2.03 2.82 13.22; Ge20 3.94 6.98 13.35; Si83 2.70 5.01 19.22; Cl84 4.19 4.77 20.67; Cl85 1.73 6.71 19.94", "the path's end": "Ge4 1.97 4.25 15.17; Ge5 6.01 4.23 15.13; Ge7 -0.01 5.67 15.13; Ge8 4.03 5.65 15.17; Ge16 1.97 2.74 13.25; Ge20 4.03 7.16 13.25; Si83 3.00 4.95 17.20; Cl84 4.08 3.72 18.43; Cl85 1.92 6.19 18.44"}, "run_times": ["relaxations with the learned potential PET-MAD and D3(BJ) (82 atoms): 18 s on 8 vCPUs (Intel Xeon).", "search for the step's paths with the learned potential PET-MAD and D3(BJ) (85 atoms): 471 s on 16 vCPUs (Intel Xeon).", "r²SCAN+rVV10 relaxation in our DFT code, with the learned potential PET-MAD choosing the steps, 3 runs (82 to 85 atoms): 131 to 419 s each on 16 vCPUs (AMD EPYC).", "r²SCAN+rVV10 single point in our DFT code, with a search for lower electronic states, 5 runs (82 to 85 atoms): 196 to 300 s each on 16 vCPUs (AMD EPYC, Intel Xeon, Intel Xeon 6975P-C).", "r²SCAN+rVV10 relaxation of a molecule in our DFT code, with the learned potential PET-MAD choosing the steps (3 atoms): 15 s on 8 vCPUs (AMD EPYC).", "r²SCAN+rVV10 single point of a molecule in our DFT code, with a search for lower electronic states (3 atoms): 24 s on 8 vCPUs (AMD EPYC).", "r²SCAN+rVV10 search for saddles and their ends in our DFT code, with the learned potential PET-MAD choosing the steps (85 atoms): 346 s on 16 vCPUs (AMD EPYC).", "rev-vdW-DF2 single point of a molecule in our DFT code, with a search for lower electronic states (3 atoms): 11 s on 8 vCPUs (AMD EPYC).", "RPBE single point of a molecule in our DFT code, with a search for lower electronic states (3 atoms): 6 s on 8 vCPUs (AMD EPYC).", "HSE06-D3(BJ) single point of a molecule in our DFT code, with a search for lower electronic states (3 atoms): 16 s on 8 vCPUs (AMD EPYC).", "rev-vdW-DF2 single point in our DFT code, with a search for lower electronic states, 2 runs (82 to 85 atoms): 95 to 182 s each on 16 vCPUs (AMD EPYC).", "RPBE single point in our DFT code, with a search for lower electronic states, 2 runs (82 to 85 atoms): 94 to 160 s each on 16 vCPUs (AMD EPYC, Intel Xeon).", "HSE06-D3(BJ) single point in our DFT code, with a search for lower electronic states (82 atoms): 23 s on one H200.", "HSE06-D3(BJ) single point in our DFT code, with a search for lower electronic states (85 atoms): 31 s on one H100.", "r²SCAN+rVV10 force constants by finite differences in our DFT code, 2 runs (82 to 85 atoms): 945 to 974 s each on 16 vCPUs (AMD EPYC).", "r²SCAN+rVV10 force constants by finite differences in our DFT code (3 atoms): 42 s on 8 vCPUs (AMD EPYC).", "single points of a molecule or a capped cluster in HSE06-D3(BJ), ωB97M-V, r²SCAN+rVV10, in a triple-zeta basis, in our DFT code, 3 runs (3 to 21 atoms): 6 to 68 s each on 8 vCPUs (AMD EPYC, Intel Xeon)."]}